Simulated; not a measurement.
{"material": "amorphous SiO₂/largely crystalline HfO₂ with an oxide layer of 50% Be and 50% Sn", "family": "dipole layers between amorphous silica and largely crystalline hafnia", "design": {"dopant": "Sn", "codopant": "Be", "share": 50}, "added_cations_1e14_per_cm2": {"Be": 3.63, "Sn": 3.63}, "method": "Learned potentials made this structure. NEP89 quenched the two films, and PET-MAD relaxed them, and then, with every mass set to 25 u, melted the middle of the stack at 5000 K, held it at 3200 K for 4.5 ps, cooled it to 1400 K in 9 ps and then to 100 K, and relaxed it. r²SCAN at 500 eV (PAW, Γ point, dipole correction) then relaxed it for up to 12 steps, towards 0.12 eV/Å. Atoms tagged 0 stayed where the potentials put them, and those tagged 2 moved as one body. The undoped stacks' and crystalline oxides' values were calculated beforehand in the DFT code, with the same PAW files. A threshold shift is the vacuum step of a blank, which is the same stack with a layer of HfO₂, less this stack's.", "check_against_measurements": "This method missed its check: for six elements, differences between mean shifts were 0.32 V off, where 0.25 was allowed and predicting no change gives 0.44. That supports a large change's direction, and not its size. The other quantities are unchecked. No measured shift was compared for Be. No measured shift was compared for Sn.", "limits": "There is no silicon channel, gate metal or fixed charge, and the layer was put at the interface by hand. The potentials have no explicit long-range electrostatics. PET-MAD's energies favour large dipoles more than r²SCAN's do, so it probably exaggerates differences between layers. The slab's free faces can set its gap. The melt's height is fixed by an assumed volume for each oxide, which the added thickness mostly repeats.", "note": "This is one small glass. Its step scatters from glass to glass by 0.6 to 1.2 V, depending on the layer, so only the mean of many is a prediction. A state's shares are as the DFT code divides it among the atoms, and another division would give other shares.", "zero_of_the_shifts": "The blank only adds HfO₂ to HfO₂, which should shift nothing, yet its vacuum step lies 0.26 ± 0.05 V from that of the stack with no layer, for an unknown cause. So the zero of these shifts is unsure by about that much, and those from the blank were mostly more negative than the measured ones.", "threshold_shift_of_all_cells_V": {"mean": -0.002, "standard_error": 0.074, "cells": 120, "mean_from_the_stack_with_no_layer": 0.257}, "r2SCAN": {"vacuum_step_hafnia_less_silica_eV": -1.488, "slab_gap_eV": 2.767, "highest_filled_state_shares": {"O": 0.95, "Si": 0.0, "Hf": 0.05, "Be": 0.0, "Sn": 0.0}, "lowest_empty_state_shares": {"O": 0.55, "Si": 0.04, "Hf": 0.03, "Be": 0.02, "Sn": 0.37}, "threshold_shift_V": 0.461, "largest_force_left_eV_per_angstrom": 0.08, "dopants": {"Be": {"effective_coordination_number": 3.08, "oxygen_bond_angstrom": 1.548, "share_of_its_oxygens_on_Si": 0.64, "share_of_its_oxygens_on_Hf": 0.36}, "Sn": {"effective_coordination_number": 4.37, "oxygen_bond_angstrom": 1.984, "share_of_its_oxygens_on_Si": 0.4, "share_of_its_oxygens_on_Hf": 0.53}}, "Si_O_Si_bridges": 41, "oxygens_on_one_Si": 14, "O_O_bonds": 0}, "structure_from_the_learned_potentials": {"cell_angstrom": [10.5, 10.5, 29.0], "elements": "O Si O Si O O O O O O Si O Si O O O O Si O Si O O O Si O O Si O O O O Si Si Si O O Si O Si O O O O O O O Si Si Si O Si O Si Si O Si O O O O Si O Si Si O O O O O O Si O O Hf O O O O O O O Hf O O Hf O O Hf Hf Hf Hf O O O O O Hf O O O O O Hf O Hf Hf Hf O Hf O Hf Hf O O O Hf O Hf Hf O O O O Hf O O O O O O Hf O O Hf O O Hf O O Hf Hf O O O Be O Sn O O O O O O Be Sn O Sn O O O O Be Be Sn", "tags": "10001100010110110101101110011001111100011100111000100111100001000000010011211212221112221112221121211221212112211211211221221222211222112112221111111111111111111111", "positions_angstrom": [[1.558, 3.624, 9.985], [8.499, 0.38, 6.705], [6.005, 5.307, 8.298], [9.253, 5.872, 7.24], [2.33, 1.181, 13.722], [6.901, 3.427, 10.144], [2.183, 1.842, 8.486], [8.112, 10.235, 8.148], [0.698, 2.908, 6.566], [3.369, 2.53, 11.705], [9.8, 2.844, 7.413], [8.919, 8.026, 11.012], [1.036, 2.139, 9.584], [5.594, 0.103, 7.679], [2.602, 5.017, 11.826], [8.515, 1.322, 10.919], [1.512, 9.627, 8.155], [2.547, 1.14, 12.101], [10.091, 1.973, 8.749], [7.976, 7.578, 9.714], [4.277, 4.149, 9.887], [7.318, 10.379, 5.693], [6.21, 0.856, 10.045], [2.952, 3.892, 10.766], [6.436, 2.246, 12.363], [7.854, 5.862, 6.408], [1.434, 7.113, 6.391], [10.068, 10.05, 14.864], [2.783, 8.334, 10.108], [1.994, 0.681, 6.125], [9.397, 4.352, 7.779], [8.876, 0.317, 14.091], [9.938, 3.288, 13.311], [7.685, 4.414, 15.258], [0.822, 5.274, 16.156], [3.379, 10.3, 11.702], [5.011, 2.874, 6.49], [5.503, 6.865, 6.19], [4.252, 7.87, 6.198], [6.94, 6.497, 10.424], [2.446, 8.086, 12.716], [1.162, 1.258, 11.037], [9.069, 6.907, 8.504], [4.816, 9.271, 5.482], [7.126, 7.37, 12.85], [6.852, 8.77, 9.406], [6.048, 6.768, 11.773], [2.5, 8.381, 8.546], [2.096, 2.129, 6.881], [8.59, 2.023, 6.683], [3.426, 8.655, 11.55], [5.71, 4.23, 5.909], [5.738, 3.947, 9.174], [8.512, 8.196, 12.606], [5.349, 5.367, 12.204], [7.074, 1.964, 10.89], [8.352, 9.789, 12.928], [1.685, 7.072, 8.01], [0.053, 6.23, 6.272], [9.991, 10.393, 6.399], [1.025, 9.971, 6.624], [4.871, 7.921, 11.642], [6.66, 10.376, 8.861], [6.28, 5.552, 6.696], [3.852, 8.416, 7.665], [5.303, 1.534, 5.608], [3.381, 3.003, 6.456], [5.571, 2.79, 8.035], [1.128, 8.597, 5.796], [9.913, 3.381, 11.736], [5.718, 0.02, 6.056], [2.946, 6.941, 5.705], [10.002, 0.362, 17.84], [8.272, 4.207, 18.221], [6.419, 9.292, 21.698], [6.317, 5.11, 17.963], [1.028, 8.114, 19.558], [6.417, 4.046, 21.699], [6.06, 8.254, 17.768], [8.17, 3.72, 23.51], [8.169, 8.971, 23.511], [4.667, 5.16, 21.993], [10.249, 3.163, 18.368], [9.69, 1.612, 13.352], [9.538, 1.466, 19.362], [9.918, 9.294, 21.695], [1.176, 1.277, 23.458], [8.168, 10.408, 21.985], [9.997, 6.713, 16.141], [1.258, 4.397, 18.028], [6.269, 6.649, 19.378], [9.921, 1.319, 21.504], [4.67, 1.277, 23.457], [2.916, 4.047, 21.7], [2.836, 8.468, 17.799], [2.741, 5.207, 14.37], [4.67, 10.407, 21.986], [4.683, 0.116, 19.716], [1.166, 3.717, 23.518], [10.027, 8.131, 17.518], [2.196, 3.234, 16.242], [6.418, 6.57, 21.508], [2.918, 7.823, 23.09], [8.141, 5.472, 19.858], [2.918, 2.57, 23.085], [4.461, 4.242, 18.14], [9.919, 2.573, 23.086], [4.677, 5.175, 19.894], [0.959, 9.589, 18.023], [1.164, 8.97, 23.512], [1.168, 5.158, 21.992], [9.687, 7.108, 19.462], [4.641, 0.102, 15.823], [2.921, 1.324, 21.498], [7.859, 7.989, 19.48], [2.833, 7.008, 19.419], [4.664, 3.718, 23.514], [6.55, 9.791, 19.155], [3.111, 1.584, 15.585], [9.922, 4.043, 21.699], [8.161, 1.28, 23.455], [1.295, 5.466, 19.788], [1.174, 6.53, 23.462], [1.167, 10.41, 21.985], [8.239, 0.011, 19.941], [2.923, 6.573, 21.505], [2.917, 9.298, 21.703], [9.918, 6.569, 21.508], [8.17, 6.529, 23.463], [9.867, 5.688, 18.034], [3.053, 1.212, 19.243], [6.417, 1.32, 21.499], [4.67, 8.967, 23.511], [6.419, 7.821, 23.09], [6.245, 4.673, 14.661], [6.768, 0.395, 17.644], [9.919, 7.826, 23.087], [2.421, 0.574, 17.362], [4.651, 7.762, 19.781], [6.416, 2.572, 23.083], [8.17, 5.159, 21.99], [4.669, 6.527, 23.467], [2.801, 3.163, 18.939], [4.778, 2.408, 14.652], [1.654, 4.323, 15.241], [7.576, 3.228, 16.417], [4.488, 8.853, 16.756], [8.764, 3.991, 14.136], [3.077, 5.646, 17.8], [1.088, 7.892, 15.254], [0.878, 3.824, 13.858], [9.612, 7.655, 13.728], [4.744, 2.401, 17.292], [0.048, 8.718, 14.387], [5.411, 3.667, 13.196], [8.281, 5.696, 16.032], [6.249, 1.546, 16.144], [7.622, 0.886, 14.897], [7.926, 2.643, 19.246], [1.29, 0.31, 19.754], [4.384, 7.66, 15.226], [1.986, 4.664, 13.112], [9.68, 1.846, 11.643], [2.731, 7.161, 14.401]]}, "structure_after_r2SCAN": {"cell_angstrom": [10.5, 10.5, 29.0], "elements": "O Si O Si O O O O O O Si O Si O O O O Si O Si O O O Si O O Si O O O O Si Si Si O O Si O Si O O O O O O O Si Si Si O Si O Si Si O Si O O O O Si O Si Si O O O O O O Si O O Hf O O O O O O O Hf O O Hf O O Hf Hf Hf Hf O O O O O Hf O O O O O Hf O Hf Hf Hf O Hf O Hf Hf O O O Hf O Hf Hf O O O O Hf O O O O O O Hf O O Hf O O Hf O O Hf Hf O O O Be O Sn O O O O O O Be Sn O Sn O O O O Be Be Sn", "tags": "10001100010110110101101110011001111100011100111000100111100001000000010011211212221112221112221121211221212112211211211221221222211222112112221111111111111111111111", "positions_angstrom": [[1.536, 3.694, 9.878], [8.499, 0.38, 6.705], [6.005, 5.307, 8.298], [9.253, 5.872, 7.24], [2.349, 1.286, 13.642], [6.891, 3.444, 10.152], [2.183, 1.842, 8.486], [8.112, 10.235, 8.148], [0.698, 2.908, 6.566], [3.321, 2.72, 11.692], [9.8, 2.844, 7.413], [8.955, 8.07, 11.01], [1.037, 2.185, 9.557], [5.594, 0.103, 7.679], [2.538, 5.239, 11.608], [8.488, 1.349, 10.898], [1.512, 9.627, 8.155], [2.566, 1.268, 12.031], [10.091, 1.973, 8.749], [8.015, 7.601, 9.713], [4.271, 4.186, 9.835], [7.318, 10.379, 5.693], [6.187, 0.855, 10.039], [2.909, 4.024, 10.666], [6.391, 2.285, 12.337], [7.854, 5.862, 6.408], [1.434, 7.113, 6.391], [10.153, 10.232, 14.753], [2.8, 8.389, 10.101], [1.994, 0.681, 6.125], [9.397, 4.352, 7.779], [8.922, 0.465, 14.014], [10.018, 3.428, 13.168], [7.741, 4.577, 15.065], [0.813, 5.491, 15.888], [3.434, 10.462, 11.59], [5.011, 2.874, 6.49], [5.503, 6.865, 6.19], [4.252, 7.87, 6.198], [6.975, 6.537, 10.427], [2.499, 8.302, 12.692], [1.187, 1.344, 11.007], [9.069, 6.907, 8.504], [4.816, 9.271, 5.482], [7.132, 7.479, 12.826], [6.876, 8.786, 9.421], [6.05, 6.895, 11.731], [2.5, 8.381, 8.546], [2.096, 2.129, 6.881], [8.59, 2.023, 6.683], [3.472, 8.813, 11.498], [5.71, 4.23, 5.909], [5.738, 3.947, 9.174], [8.523, 8.293, 12.587], [5.26, 5.523, 12.102], [7.04, 1.967, 10.876], [8.396, 9.888, 12.887], [1.685, 7.072, 8.01], [0.053, 6.23, 6.272], [9.991, 10.393, 6.399], [1.025, 9.971, 6.624], [4.922, 8.09, 11.598], [6.66, 10.376, 8.861], [6.28, 5.552, 6.696], [3.852, 8.416, 7.665], [5.303, 1.534, 5.608], [3.381, 3.003, 6.456], [5.571, 2.79, 8.035], [1.128, 8.597, 5.796], [9.91, 3.471, 11.594], [5.718, 0.02, 6.056], [2.946, 6.941, 5.705], [10.015, 0.571, 17.603], [8.312, 4.448, 17.995], [6.441, 9.615, 21.457], [6.324, 5.296, 17.77], [1.09, 8.397, 19.32], [6.438, 4.368, 21.458], [6.194, 8.42, 17.527], [8.191, 4.042, 23.269], [8.191, 9.293, 23.27], [4.689, 5.482, 21.752], [10.295, 3.394, 18.122], [9.72, 1.76, 13.258], [9.586, 1.7, 19.113], [9.939, 9.616, 21.453], [1.197, 1.6, 23.216], [8.189, 10.731, 21.743], [9.991, 6.938, 15.909], [1.261, 4.674, 17.801], [6.328, 6.886, 19.124], [9.943, 1.641, 21.262], [4.691, 1.6, 23.216], [2.937, 4.369, 21.459], [2.922, 8.727, 17.56], [2.792, 5.405, 14.184], [4.691, 10.73, 21.744], [4.695, 0.399, 19.521], [1.188, 4.04, 23.277], [10.052, 8.356, 17.298], [2.252, 3.495, 16.076], [6.44, 6.892, 21.267], [2.939, 8.146, 22.848], [8.172, 5.724, 19.613], [2.939, 2.893, 22.844], [4.442, 4.495, 17.912], [9.94, 2.895, 22.844], [4.632, 5.523, 19.637], [0.999, 9.834, 17.779], [1.185, 9.293, 23.271], [1.19, 5.48, 21.751], [9.759, 7.367, 19.216], [4.67, 0.31, 15.618], [2.942, 1.646, 21.256], [7.916, 8.231, 19.294], [2.915, 7.289, 19.178], [4.686, 4.04, 23.272], [6.557, 9.976, 19.004], [3.129, 1.804, 15.457], [9.943, 4.365, 21.458], [8.183, 1.603, 23.214], [1.313, 5.782, 19.547], [1.196, 6.852, 23.22], [1.188, 10.732, 21.743], [8.238, 0.288, 19.703], [2.944, 6.896, 21.264], [2.938, 9.62, 21.462], [9.939, 6.892, 21.267], [8.192, 6.852, 23.222], [9.913, 5.919, 17.811], [3.09, 1.507, 19.02], [6.438, 1.642, 21.258], [4.691, 9.289, 23.27], [6.441, 8.144, 22.848], [6.351, 4.86, 14.388], [6.704, 0.556, 17.463], [9.94, 8.148, 22.846], [2.43, 0.823, 17.156], [4.744, 8.091, 19.514], [6.438, 2.894, 22.842], [8.192, 5.482, 21.749], [4.69, 6.849, 23.226], [2.802, 3.46, 18.762], [4.795, 2.659, 14.565], [1.697, 4.53, 15.044], [7.569, 3.402, 16.218], [4.617, 9.078, 16.57], [8.897, 4.178, 14.018], [3.094, 5.915, 17.532], [1.179, 8.126, 15.156], [0.977, 3.959, 13.659], [9.618, 7.792, 13.758], [4.715, 2.58, 17.173], [0.14, 8.91, 14.279], [5.407, 3.807, 13.04], [8.3, 5.84, 15.891], [6.253, 1.746, 15.993], [7.665, 1.037, 14.8], [7.975, 2.875, 18.995], [1.307, 0.603, 19.511], [4.506, 7.817, 15.092], [2.029, 4.882, 12.932], [9.627, 1.954, 11.584], [2.81, 7.347, 14.352]]}, "run_times": ["melt and quench of 2 cells with the learned potential PET-MAD, 64 runs (164 atoms): 2,167 to 7,486 s each on 4 vCPUs (AMD EPYC, Intel Xeon).", "r²SCAN relaxation, 128 runs (164 atoms): 135 to 988 s each on 16 vCPUs (AMD EPYC, Intel Xeon).", "HSE06 single point, 4 runs (164 atoms): 730 to 1,393 s each on 16 vCPUs (AMD EPYC, Intel Xeon)."]}